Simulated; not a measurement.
{"formula": "Bi2TeSeCl2", "space_group": "P3m1", "property": "Bader charges", "method": {"name": "r²SCAN+rVV10, with Bader's analysis of the density", "program": "our DFT code", "known_error": "In our tests on over 100 crystals, our DFT code's and VASP's mean charges of an element differed by 0.01 e in the median, and by about 0.3 e at most, in perchlorates, where our DFT code's match a calculation with all the electrons."}, "notes": ["Sites are numbered by element in the order of the structure's list, and are given only where an element's atoms differ by 0.05 e or more.", "A Bader charge is not an oxidation state: in a salt it's usually smaller, and in an alloy it also counts how the atoms share the space.", "Our own script averages the atoms' charges, and gives any maximum of the density on a bond between two like atoms of a non-metal or metalloid to those atoms.", "The values leave out spin–orbit coupling.", "The remaining notes are on the crystal's structure and ground state.", "The ground state's two gaps alone don't show whether spin–orbit coupling has inverted the bands.", "Without spin–orbit coupling, the gap in r²SCAN+rVV10 of a compound of Pb, Bi or Po can be far wider than the real one, as it is in PbTe and Bi₂Te₃.", "With spin–orbit coupling a gap in r²SCAN+rVV10 is usually too narrow, unless the bands are inverted, so it needn't be nearer the real one than the gap without."], "values": {"mean_charges_e": {"Bi": 1.19, "Te": -0.41, "Se": -0.64, "Cl": -0.66}, "charges_of_unlike_sites_e": {"Bi1": 1.3, "Bi2": 1.07}, "mean_basin_volumes_Å3": {"Bi": 24.4, "Te": 40.9, "Se": 34.7, "Cl": 31.7}}, "structure": {"cell": {"a": 4.177, "c": 12.446}, "sites": [["Bi", "1a", 0, 0, 0], ["Bi", "1b", "1/3", "2/3", 0.4798], ["Te", "1a", 0, 0, 0.6232], ["Se", "1b", "1/3", "2/3", 0.1214], ["Cl", "1c", "2/3", "1/3", 0.3433], ["Cl", "1c", "2/3", "1/3", 0.8625]], "relaxed_in": "r²SCAN+rVV10", "starting_structure": "a calculated one from the Open Quantum Materials Database"}, "ground_state": {"method": "r²SCAN+rVV10", "program": "our DFT code", "energy_above_hull_meV_per_atom": 17, "magnetic_order": "none"}, "run_times": {"this_property": ["Our DFT code, r²SCAN+rVV10 single point with Bader charges (6 atoms, 225 k-points): 50 s on 4 vCPUs (Intel Xeon)."]}}